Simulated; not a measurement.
{"formula": "Tm2S3", "space_group": "Ia-3", "property": "relaxed structure and ground state", "method": {"name": "r²SCANh", "program": "our DFT code", "in_general": "The crystal is relaxed with density functional theory in our DFT code, a plane-wave PAW code, using r²SCANh, a hybrid of r²SCAN with a tenth of exact exchange, with spin. DFT starts from a learned potential's guess (PET-MAD or PET-OMat) where that lies near the starting structure, and from the starting structure too where the guess goes far. A few collinear magnetic orders are tried wherever a moment survives, and the relaxation keeps the starting symmetry unless such an order lowers it. All this is at 0 K, for perfectly ordered crystals, without zero-point energy, spin–orbit coupling, a Hubbard U or long-range dispersion forces. Here r²SCAN relaxes each crystal first and searches its magnetic orders. r²SCANh then relaxes it again on a coarser k-mesh, and its energy is corrected to the usual mesh by the change that r²SCAN shows between the two. That leaves an error of about 2 meV per atom in an insulator, and up to 20 in a metal. Where both functionals give a crystal no moments and a gap of over 0.15 eV, and r²SCAN shows that the coarser mesh displaces its structure, that is corrected in the same way.", "caveats": ["Tm's empty 4f level may really lie below the conduction band, and narrow the gap.", "Holding 4f in the core can leave false steps in formation energy against La and Lu, which keep it in the valence. We haven't measured them in r²SCANh. A frozen 4f shell overstates the lanthanides' contraction. In our r²SCAN tests against measured cells, insulators' volumes were typically 2% too large with Pr or Nd and 1 to 2% too small with Dy to Tm, against 0.5% too large with Y, La or Lu.", "Our PAW files hold the 4f electrons of Tm in the core, as those of a trivalent ion, so its 4f moments and levels are left out unless a method treats that shell by name."]}, "notes": ["Tm is calculated as trivalent, with its 4f electrons held in the core, so their moment and levels are left out. Its PAW file is pslibrary's, regenerated by Quantum ESPRESSO 7.5's atomic code with an added f projector that was set by agreement with VASP."], "structure": {"cell": {"a": 12.479}, "sites": [["Tm", "8a", 0, 0, 0], ["Tm", "24d", 0.2979, 0, 0.25], ["S", "48e", 0.0893, 0.1433, 0.6335]], "relaxed_in": "r²SCANh", "starting_structure": "a measured one from the Crystallography Open Database", "before_relaxation": {"space_group": "Ia-3", "cell": {"a": 12.489}, "sites": [["Tm", "8a", 0, 0, 0], ["Tm", "24d", 0.2978, 0, 0.25], ["S", "48e", 0.0891, 0.1438, 0.6334]]}}, "values": {"volume_Å3_per_atom": 24.29, "density_g_per_cm3": 5.93, "formation_energy_eV_per_atom": -2.441, "band_gap_eV": 3.22, "least_direct_gap_eV": 3.22, "magnetic_order_without_4f_moments": "none"}, "measured": ["Measured at an unlisted temperature: a = 12.489 Å (Zhurnal Neorganicheskoi Khimii 35, 869, 1990; COD 1537163). The relaxed volume is 0.2% smaller. In the measured cell, the relaxed fractional coordinates put every atom within 0.01 Å of its measured place."], "notes_on_the_results": {"notes": ["Relaxed Tm₂S₃: space group Ia-3, 40 atoms in the primitive cell, 24.29 Å³ per atom, 5.93 g/cm³", "Neighbours: Tm1 has 6 S at 2.69 Å [TmS₆ octahedron, angles 83 to 97°]. Tm2 has 6 S (2 at 2.69, 2 at 2.70 and 2 at 2.71 Å). S has 4 Tm (2 at 2.69, 1 at 2.70 and 1 at 2.71 Å).", "Formation energy: −2.441 eV per atom, from hcp Tm (space group P6_3/mmc, with weak ferromagnetic 5d moments in r²SCANh) and orthorhombic S₈ (space group Fddd).", "Holding 4f in the core can leave false steps in formation energy against La and Lu, which keep it in the valence. We haven't measured them in r²SCANh. A frozen 4f shell overstates the lanthanides' contraction. In our r²SCAN tests against measured cells, insulators' volumes were typically 2% too large with Pr or Nd and 1 to 2% too small with Dy to Tm, against 0.5% too large with Y, La or Lu. Tm's empty 4f level may really lie below the conduction band, and narrow the gap.", "Magnetism: no moments. Tm's 4f moment is left out, since its 4f electrons are held in the core.", "r²SCAN had relaxed the crystal to 24.34 Å³ per atom.", "Band gap (r²SCANh): 3.22 eV, direct, at Γ. On this structure r²SCAN's gap is 2.64 eV, and direct."]}, "run_times": {"this_calculation": ["The learned potential PET-OMat, first guess at the structure, which DFT may not use (40 atoms): 7 s on 4 vCPUs (Intel Xeon).", "Our DFT code, r²SCAN single point, 3 runs (40 atoms): from 11 s to 17 s (both of those: 4×4×4 k-mesh) on 16 vCPUs (AMD EPYC), summing to 44 s.", "Our DFT code, r²SCAN single point (40 atoms, 2×2×2 k-mesh): 10 s on 4 vCPUs (AMD EPYC).", "Our DFT code, r²SCAN relaxation (40 atoms, 3×3×3 k-mesh, 4 steps): 17 s on 16 vCPUs (AMD EPYC).", "Our DFT code, r²SCANh relaxation (40 atoms, 2×2×2 k-mesh, 4 steps): 3.2 min on 32 vCPUs (AMD EPYC).", "Our DFT code, r²SCAN single point with band energies, 2 runs (40 atoms, 3×3×3 k-mesh): 7 s (bands at 2 k-points) and 11 s (bands at 8 k-points) on 16 vCPUs (AMD EPYC).", "Our DFT code, r²SCANh single point (40 atoms, 3×3×3 k-mesh): 2.8 min on 32 vCPUs (Intel Xeon).", "Together these used 3.5 vCPU-hours."]}}